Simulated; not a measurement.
{"formula": "GeSi", "space_group": "F-43m", "property": "a dopant's or impurity's charge states, levels and formation energy", "of": {"defect": "Nb on Ge's site"}, "series": ["Guests on Ge's site in GeSi (F-43m)", "Nb on Ge's site in different crystals"], "results": {"r²SCAN": {"method": {"name": "r²SCAN supercell at one k-point, searched from several starting structures in PBEsol, corrected for its size, and set against HSE06's band edges, with the energies of the states that are stable or nearly so from a larger supercell of 128 atoms at four k-points", "program": "VASP 6.6.1 for the supercells and the alignment of the band edges, and our DFT code for the host's permittivities, gap in HSE06 and competing phases, with our own scripts for the search, the relaxations and the size correction", "known_error": "As it's run here, against 33 measured levels of 4d and 5d metals on a site (21 in Si or Ge), this method was 0.18 eV off on average, or 14% of the gap (35% at worst), and mostly too high, where guessing mid-gap is 26% off. Any that it didn't find in the gap (5) count as at its edge. That passed our mark. The tests of the method as it's run here weren't blind: the calculation, and our rules for which values count, were refined after results on those cases had been seen, though nothing was fitted to them. Formation energies were checked only for 8 interstitial 3d metals in Si, and were 0.43 eV (16%) from measured ones on average, and mostly too low.", "formation_energies": "They are VASP's, all lowered by 0.01 eV, which is our DFT code's difference from it on single points at a charge of −1, each with its own elements. That is because VASP's PAW files here are lighter."}, "values": {"host_band_gap_in_HSE06_eV": 1.09, "stable_charges": [1, 0, -1], "transition_levels": [{"charges": "+1/0", "above_valence_band_eV": 0.21, "below_conduction_band_eV": 0.88}, {"charges": "0/-1", "above_valence_band_eV": 0.38, "below_conduction_band_eV": 0.71}], "formation_energy_with_fermi_level_at_valence_band_top_eV": {"+1": 4.42, "0": 4.63, "-1": 5.01, "-2": 6.65}, "formation_energy_with_fermi_level_in_mid_gap_eV": 4.47, "growth_for_these_energies": {"favours_the_defect": "most", "chemical_potentials_from_elements_at_0_K_eV": {"Nb": -1.6, "Ge": 0.0}, "in_equilibrium_with": ["the phases into which the crystal would decompose, in its place", "elemental Ge", "elemental Si", "solid NbSi₂ from the Materials Project"]}, "unpaired_electrons": {"+1": 0, "0": 1, "-1": 2}}, "bader_charges": {"method": "Bader's partition of r²SCAN's density in our DFT code, on VASP's structures and spins, in units of e. They are usually much smaller than formal charges.", "by_the_cell's_charge": {"+1": {"guest": 0.87, "atom_that_it_replaces": -0.34, "nearest_neighbours": [{"element": "Si", "count": 4, "mean_charge": 0.06, "in_the_perfect_crystal": 0.34}]}, "0": {"guest": 0.88, "atom_that_it_replaces": -0.34, "nearest_neighbours": [{"element": "Si", "count": 4, "mean_charge": 0.06, "in_the_perfect_crystal": 0.34}]}, "−1": {"guest": 0.82, "atom_that_it_replaces": -0.34, "nearest_neighbours": [{"element": "Si", "count": 4, "mean_charge": 0.1, "in_the_perfect_crystal": 0.34}]}}}, "second_code": {"method": "Our DFT code repeated the stable states in r²SCAN as single points on VASP's structures and spins, with its own PAW files and its own energies of the elements. It then searched each for a lower electronic state, with the spin free and the atoms held. The structures, the band edges, any change in a larger supercell and any hydrogen-like estimate are taken from the first calculation, so those aren't checked.", "levels_above_valence_band": {"(+1/0)": {"VASP_eV": 0.21, "dft_eV": 0.21, "difference_as_percent_of_the_gap": -0.3}, "(0/−1)": {"VASP_eV": 0.38, "dft_eV": 0.37, "difference_as_percent_of_the_gap": -0.9}}, "formation_energy_from_the_elements_in_mid_gap": {"VASP_eV": 2.87, "dft_eV": 2.86, "difference_as_percent": -0.3}, "search_by_charge": {"+1": "It found no state more than 0.05 eV lower.", "0": "It found no state more than 0.05 eV lower.", "−1": "It found no state more than 0.05 eV lower."}}, "g0w0": {"method": "Our DFT code ran G₀W₀ from r²SCAN, without spin–orbit coupling, on the host's own cell, with a k-mesh of 4×4×4, and on the defect's closed shells, with the supercell's 54 sites and one k-point. A closed shell's quasiparticle gives the level with the atoms held, and our own code corrects that for the cell's size, taking its charge as a point. VASP's energy of the relaxation that follows is added where an electron leaves, and subtracted where one arrives. A level that takes several electrons at once is the mean of its steps. These levels weren't converged in the cell's size or checked against measurements, and a d or f level can depend strongly on the functional from which G₀W₀ starts.", "host's_gap_eV": 1.18, "levels": {"(+1/0)": {"r²SCAN's_level_as_percent_of_HSE06's_gap": 19, "G₀W₀'s_level_above_its_valence_band_eV": 0.31, "as_percent_of_its_gap": 27, "steps": [{"from_charge": 1, "to_charge": 0, "G₀W₀'s_level_with_the_atoms_held_eV": 0.69, "r²SCAN's_relaxation_energy_eV": 0.3, "change_in_a_larger_supercell_eV": -0.08}]}}}}, "HSE06": {"method": {"name": "HSE06 supercell at one k-point, with the atoms relaxed from where r²SCAN left them after a search in PBEsol, and corrected for its size, with r²SCAN's changes of energy in a larger supercell of 128 atoms at four k-points", "program": "Our DFT code, after the semilocal runs in VASP 6.6.1, with our own scripts for the search, the relaxations and the size correction", "known_error": "As it's run here, against 33 measured levels of 4d and 5d metals on a site (21 in Si or Ge), this method was 0.12 eV off on average, or 10% of the gap (32% at worst), and mostly too high, where guessing mid-gap is 26% off. Any that it didn't find in the gap (6) count as at its edge. That passed our mark. The tests of the method as it's run here weren't blind: the calculation, and our rules for which values count, were refined after results on those cases had been seen, though nothing was fitted to them."}, "values": {"host_band_gap_eV": 1.09, "stable_charges": [1, 0, -1], "transition_levels": [{"charges": "+1/0", "above_valence_band_eV": 0.14, "below_conduction_band_eV": 0.95}, {"charges": "0/-1", "above_valence_band_eV": 0.37, "below_conduction_band_eV": 0.73}], "capture_of_a_carrier": {"check_of_the_relaxation_energy": {"method": "r²SCAN in VASP, on its own structures, corrected for each cell's size", "in_the_first_supercell_at_one_k_point_eV": 0.19, "in_128_atoms_with_four_k_points_eV": 0.04, "note": "With those four the defect's level is a partly filled band, which can hide a real Jahn–Teller distortion, so that cell's value may itself be too low."}, "doubt": "In r²SCAN a larger supercell with four k-points makes the relaxation energy 79% lower. With those four the defect's level is a partly filled band, which can hide a real Jahn–Teller distortion, so that cell's value may itself be too low. Neither cell's value is known to be right. This capture's own is the first cell's, so it and the distance, Huang–Rhys factor, barrier and emission that go with it can't be trusted. The zero-phonon line doesn't depend on it.", "charge_before": 0, "captures": "electron", "zero_phonon_line_eV": 0.73, "relaxation_energy_eV": 0.17, "mean_phonon_energy_meV": 28, "huang_rhys_factor": null, "classical_barrier_to_nonradiative_capture_eV": null, "emission_peak_if_radiative_eV": null, "emission_width_at_300_K_eV": null}}}, "DD-RSH-CAM": {"method": {"name": "DD-RSH-CAM supercell at one k-point, with the atoms relaxed from where r²SCAN left them after a search in PBEsol, and corrected for its size, with r²SCAN's changes of energy in a larger supercell of 128 atoms at four k-points", "program": "Our DFT code, after the semilocal runs in VASP 6.6.1, with our own scripts for the search, the relaxations and the size correction", "known_error": "As it's run here, against 31 measured levels of 4d and 5d metals on a site (21 in Si or Ge), this method was 0.17 eV off on average, or 13% of the gap (32% at worst), and mostly too high, where guessing mid-gap is 25% off. Any that it didn't find in the gap (6) count as at its edge. That passed our mark. It gave no value for 2 more. The tests of the method as it's run here weren't blind: the calculation, and our rules for which values count, were refined after results on those cases had been seen, though nothing was fitted to them."}, "values": {"host_band_gap_eV": 1.01, "stable_charges": [1, 0, -1], "transition_levels": [{"charges": "+1/0", "above_valence_band_eV": 0.18, "below_conduction_band_eV": 0.83}, {"charges": "0/-1", "above_valence_band_eV": 0.33, "below_conduction_band_eV": 0.68}], "capture_of_a_carrier": {"check_of_the_relaxation_energy": {"method": "r²SCAN in VASP, on its own structures, corrected for each cell's size", "in_the_first_supercell_at_one_k_point_eV": 0.19, "in_128_atoms_with_four_k_points_eV": 0.04, "note": "With those four the defect's level is a partly filled band, which can hide a real Jahn–Teller distortion, so that cell's value may itself be too low."}, "doubt": "In r²SCAN a larger supercell with four k-points makes the relaxation energy 79% lower. With those four the defect's level is a partly filled band, which can hide a real Jahn–Teller distortion, so that cell's value may itself be too low. Neither cell's value is known to be right. This capture's own is the first cell's, so it and the distance, Huang–Rhys factor, barrier and emission that go with it can't be trusted. The zero-phonon line doesn't depend on it.", "charge_before": 0, "captures": "electron", "zero_phonon_line_eV": 0.68, "relaxation_energy_eV": 0.16, "mean_phonon_energy_meV": 27, "huang_rhys_factor": null, "classical_barrier_to_nonradiative_capture_eV": null, "emission_peak_if_radiative_eV": null, "emission_width_at_300_K_eV": null}}}}, "formation_energy_from_the_elements_in_mid_gap": {"about": "The guest comes from its element at 0 K, and any atom that it replaces returns to its own, so no compound limits their chemical potentials. The Fermi level is in the middle of HSE06's gap, and each method has its own lowest charge there. The elements have r²SCAN's structures and magnetic orders in each method, but for weak moments and moves worth under 0.05 eV, and any change that r²SCAN found in a larger supercell is added in each. Unless it's noted otherwise, the r²SCAN and rev-vdW-DF2 values are VASP's, shifted by our DFT code's difference from it on single points in r²SCAN. The HSE06 value comes from the same code and supercells as its levels, with no dispersion forces. The rev-vdW-DF2 value comes from single points in VASP on r²SCAN's structures and spins, at each charge within 0.5 eV of the lowest in r²SCAN. HSE06's and rev-vdW-DF2's formation energies haven't been checked against measurements. HSE06's value rests on elemental Nb, and a hybrid is poorly suited to a metal with partly filled d bands.", "r²SCAN": {"program": "VASP, shifted towards our DFT code", "charge": -1, "energy_eV": 2.86}, "HSE06": {"program": "our DFT code", "charge": -1, "energy_eV": 2.94, "by_charge_with_fermi_level_at_valence_band_top_eV": {"+1": 2.98, "0": 3.12, "−1": 3.49}}, "rev-vdW-DF2": {"program": "VASP, shifted towards our DFT code", "charge": -1, "energy_eV": 3.09}, "agreement": {"on_the_sign": "they agree", "spread_eV": 0.23, "spread_as_percent_of_the_mean_size": 8}}, "explaining_quantities": {"about": "These are for the first supercell, and the charges that came out stable, except those whose energy is only an estimate. Each functional relaxes from the last one's structure, and stops once it's predicted to gain under 8 meV more (16 in r²SCAN, after its first step), so distances may be a few hundredths of an Å off its own minimum, or still the last one's. One k-point can split bonds that should be equal, by as much as 6% for a soft centre in a narrow gap, and so a splitting of that size doesn't show a real distortion. A guest's move off its site may be false too. Orbitals are Kohn–Sham ones at the supercell's one k-point, which misses the band edges, and count from that functional's own valence-band top with no correction for the cell's charge, so they aren't transition levels. The nearest atoms needn't all be bonded.", "host_band_edges_on_r²SCAN's_structure_with_the_mean_potentials_aligned": {"r²SCAN": {"valence_band_top_eV": 0.0, "conduction_band_bottom_eV": 0.78}, "HSE06": {"valence_band_top_eV": -0.21, "conduction_band_bottom_eV": 0.89}}, "host_static_permittivity_in_r²SCAN_principal_values": [13.0, 13.0, 13.0], "r²SCAN": {"moments_and_shares": "within VASP's atomic spheres", "nearest_atoms_of_the_replaced_atom_Å": {"Si": [2.4, 2.4, 2.41, 2.4]}, "by_charge": {"+1": {"nearest_atoms_Å": {"Si": [2.46, 2.46, 2.46, 2.77]}, "guest_off_its_site_Å": 0.89, "largest_move_of_a_host_atom_Å": 0.53, "the_cell's_moment_μB": 0, "highest_filled_orbital": {"eV": -0.28, "percent_on_the_guest": 9}, "lowest_empty_orbital": {"eV": 0.58, "percent_on_the_guest": 69}}, "0": {"nearest_atoms_Å": {"Si": [2.47, 2.48, 2.5, 2.57]}, "guest_off_its_site_Å": 0.32, "largest_move_of_a_host_atom_Å": 0.21, "the_cell's_moment_μB": 1, "moment_on_the_guest_μB": 0.64, "highest_filled_orbital": {"eV": -0.19, "percent_on_the_guest": 69}, "lowest_empty_orbital": {"eV": 0.44, "percent_on_the_guest": 72}}, "-1": {"nearest_atoms_Å": {"Si": [2.47, 2.47, 2.5, 2.51]}, "largest_move_of_a_host_atom_Å": 0.15, "the_cell's_moment_μB": 2, "moment_on_the_guest_μB": 1.11, "highest_filled_orbital": {"eV": 0.15, "percent_on_the_guest": 72}, "lowest_empty_orbital": {"eV": 1.2, "percent_on_the_guest": 25}}}}, "HSE06": {"moments_and_shares": "Hirshfeld's and Voronoi's, in our DFT code", "nearest_atoms_of_the_replaced_atom_Å": {"Si": [2.4, 2.4, 2.41, 2.4]}, "by_charge": {"+1": {"nearest_atoms_Å": {"Si": [2.46, 2.46, 2.46, 2.76]}, "guest_off_its_site_Å": 0.87, "largest_move_of_a_host_atom_Å": 0.51, "the_cell's_moment_μB": 0, "highest_filled_orbital": {"eV": -0.37, "percent_on_the_guest": 5}, "lowest_empty_orbital": {"eV": 1.0, "percent_on_the_guest": 47}}, "0": {"nearest_atoms_Å": {"Si": [2.47, 2.47, 2.5, 2.57]}, "guest_off_its_site_Å": 0.3, "largest_move_of_a_host_atom_Å": 0.2, "the_cell's_moment_μB": 1, "moment_on_the_guest_μB": 0.78, "highest_filled_orbital": {"eV": -0.36, "percent_on_the_guest": 7}, "lowest_empty_orbital": {"eV": 0.95, "percent_on_the_guest": 50}}, "-1": {"nearest_atoms_Å": {"Si": [2.45, 2.45, 2.49, 2.5]}, "largest_move_of_a_host_atom_Å": 0.13, "the_cell's_moment_μB": 2, "moment_on_the_guest_μB": 1.38, "highest_filled_orbital": {"eV": -0.02, "percent_on_the_guest": 53}, "lowest_empty_orbital": {"eV": 1.55, "percent_on_the_guest": 8}}}}, "DD-RSH-CAM": {"moments_and_shares": "Hirshfeld's and Voronoi's, in our DFT code", "nearest_atoms_of_the_replaced_atom_Å": {"Si": [2.4, 2.4, 2.41, 2.4]}, "by_charge": {"+1": {"nearest_atoms_Å": {"Si": [2.45, 2.45, 2.46, 2.76]}, "guest_off_its_site_Å": 0.88, "largest_move_of_a_host_atom_Å": 0.53, "the_cell's_moment_μB": 0, "highest_filled_orbital": {"eV": -0.34, "percent_on_the_guest": 5}, "lowest_empty_orbital": {"eV": 0.97, "percent_on_the_guest": 45}}, "0": {"nearest_atoms_Å": {"Si": [2.46, 2.46, 2.49, 2.56]}, "guest_off_its_site_Å": 0.32, "largest_move_of_a_host_atom_Å": 0.2, "the_cell's_moment_μB": 1, "moment_on_the_guest_μB": 0.78, "highest_filled_orbital": {"eV": -0.34, "percent_on_the_guest": 7}, "lowest_empty_orbital": {"eV": 0.89, "percent_on_the_guest": 49}}, "-1": {"nearest_atoms_Å": {"Si": [2.44, 2.44, 2.48, 2.49]}, "largest_move_of_a_host_atom_Å": 0.12, "the_cell's_moment_μB": 2, "moment_on_the_guest_μB": 1.38, "highest_filled_orbital": {"eV": -0.07, "percent_on_the_guest": 52}, "lowest_empty_orbital": {"eV": 1.45, "percent_on_the_guest": 8}}}}}, "structure": {"host": {"relaxed_in": "r²SCAN", "relaxed_by": "our DFT code", "cell": {"a": 5.547}, "sites": [["Ge", "4a", 0, 0, 0], ["Si", "4c", 0.25, 0.25, 0.25]], "starting_structure": "a calculated one from the Materials Project"}, "defect_in_r²SCAN": {"supercell_vectors_Å": [[-8.32, 0.0, 8.32], [0.0, 8.32, 8.32], [-8.32, 8.32, 0.0]], "the_16_nearest_atoms_from_the_guest_by_charge_Å": {"+1": [["Si", 0.87, 2.13, 0.86], ["Si", -2.1, -0.86, 0.94], ["Si", 0.95, -0.86, -2.1], ["Si", -1.55, 1.7, -1.54], ["Ge", -0.51, -2.2, 2.29], ["Ge", 2.29, -2.2, -0.51], ["Ge", 2.28, 0.61, 2.28], ["Si", 0.88, -3.57, 0.88], ["Si", 0.89, -0.79, 3.66], ["Si", 3.66, -0.79, 0.89], ["Ge", -0.52, -2.26, -3.33], ["Ge", -3.33, -2.26, -0.53], ["Ge", -3.32, 0.62, 2.36], ["Ge", 2.36, 0.62, -3.32], ["Ge", -0.51, 3.4, 2.33], ["Ge", 2.33, 3.39, -0.52]], "0": [["Si", 1.34, -1.26, -1.65], ["Si", -1.7, -1.23, 1.32], ["Si", 1.23, 1.81, 1.22], ["Si", -1.42, 1.58, -1.44], ["Ge", 2.6, 0.26, 2.57], ["Ge", -0.17, -2.58, 2.61], ["Ge", 2.67, -2.62, -0.18], ["Ge", -0.16, -2.57, -2.95], ["Ge", -2.96, -2.57, -0.18], ["Ge", 2.64, 0.25, -2.94], ["Ge", -2.97, 0.26, 2.66], ["Ge", -0.18, 3.05, 2.64], ["Ge", 2.64, 3.07, -0.2], ["Ge", -2.89, 0.26, -2.9], ["Ge", -2.89, 2.96, -0.15], ["Ge", -0.15, 2.98, -2.91]], "-1": [["Si", 1.45, -1.34, -1.48], ["Si", -1.48, -1.34, 1.45], ["Si", 1.38, 1.56, 1.38], ["Si", -1.4, 1.54, -1.4], ["Ge", -0.02, -2.67, 2.79], ["Ge", 2.79, -2.67, -0.01], ["Ge", -0.02, -2.67, -2.81], ["Ge", -2.81, -2.67, -0.02], ["Ge", 2.76, 0.17, 2.77], ["Ge", 2.77, 0.13, -2.8], ["Ge", -2.8, 0.13, 2.77], ["Ge", -2.79, 0.17, -2.79], ["Ge", 2.76, 2.91, -0.01], ["Ge", -0.01, 2.91, 2.76], ["Ge", -2.78, 2.9, -0.02], ["Ge", -0.02, 2.9, -2.79]]}}}, "notes": {"on all the methods": ["Charges from +1 to −3 were calculated, in a supercell of 54 atoms whose images lie 11.8 Å apart. There, at one mean-value k-point, away from Γ, VASP relaxed 56 defect structures with PBEsol, and then, with r²SCAN, the best at each charge that the defect held. A relaxation stops, often at its first step in the second functional, once it is predicted to gain under 4 meV more in the first or 8 meV in the second (16 after its first step), and that gain is counted. One that runs out of steps may have up to 50 meV left. The size correction (after Kumagai and Oba) uses a static permittivity of 13.0. Of the structures in PBEsol, 28 began from random distortions, at charges of +1, 0 and −1. Where PBEsol left other forms near the best there, the lowest few were relaxed in r²SCAN too. Last, four in PBEsol began from the best structure of a nearby charge. That stage, with its finds carried to nearby charges, lowered the first supercell's own state by 0.09 eV at 0. Since the first supercell's size can decide between close structures, three more of them, at a charge of 0, were relaxed in r²SCAN in a larger one too. No clearly lower state came of that.", "Only the nearest neighbours are listed, so longer bonds may be left out.", "Every value leaves out spin–orbit coupling, which in r²SCAN narrows the host's gap by 0.06 eV (7%).", "The host was relaxed with its symmetry kept. On a coarser k-mesh that both codes took, VASP's gap with the supercell's PAW files differs from our DFT code's in HSE06 by +0.009 eV (+0.9%), and in DD-RSH-CAM by +0.058 eV (+5.8%). The conduction-band bottom is set by our DFT code's gap, so depths below it from VASP's cells would change by as much against VASP's own.", "DD-RSH-CAM's share of exact exchange comes from the electronic permittivity in r²SCAN, and wasn't made self-consistent. Fitted to the screening in the random-phase approximation on r²SCAN's bands, its inverse range is 1.22 Å⁻¹.", "The search can still miss a lower structure. In 91 settled defects of a random sample, twelve further random starting structures at each charge that they held lowered the least energy at some Fermi level by over 0.1 eV in 11, in r²SCAN's first supercell. The median of those falls was 0.4 eV (17% of the gap), and the largest 1.9 eV. Counting unstable charges too, 27 of 424 states fell by over 0.1 eV. This record's values include no such further random structures.", "At a charge of 0, the stage with random starts replaced the search's earlier state, for a gain of under 0.5 eV. That earlier state may not have gone on to any larger supercell or hybrid, where it could be the lower. ", "To scale any error here, 0.1 eV is 9.1% of this crystal's gap in HSE06. The tests and other runs of ours that the methods' notes cite mostly used earlier builds of the programs."], "on r²SCAN": ["Aligned by the mean electrostatic potential, HSE06's valence-band top lies 0.21 eV below r²SCAN's, and its conduction-band bottom 0.11 eV above r²SCAN's, whose gap is 0.78 eV with the supercell's settings. Unless it is said below, a deep level stays put while those edges move, so its depth changes by that edge's shift.", "With r²SCAN, VASP also relaxed the states that are stable or nearly so in a larger supercell, of 128 atoms whose images lie 15.7 Å apart, and corrected them likewise. That changed their energies by +0.29 eV at +1, +0.21 eV at 0 and +0.03 eV at −1. In that cell they and the perfect crystal were last relaxed with four k-points in place of one, which by itself changed their energies by up to 0.17 eV. The results include those changes, while the structures and the relaxation that follows a capture are the first cell's. Any other charge takes the change of the nearest one that was repeated. Counting from the valence-band top, the first cell alone gave (+1/0) at 0.29 eV; (0/−1) at 0.56 eV. A still larger cell might move (0/−1) by up to as much again, either way.", "At a charge of +1, it has 4 Si at 2.46 to 2.77 Å, where Ge had 4 Si at 2.40 Å, and lies 0.9 Å off the site. At a charge of 0, with one unpaired electron and 80% of the atoms' spin on one Nb, it has 4 Si at 2.47 to 2.57 Å, where Ge had 4 Si at 2.40 Å, and lies 0.3 Å off the site. At a charge of −1, with two unpaired electrons and 81% of the atoms' spin on one Nb, it has 4 Si at 2.47 to 2.51 Å, where Ge had 4 Si at 2.40 Å.", "These energies put the crystal 14 meV per atom above its competing phases of other formulas, which is within the functional's error, so it is taken as level with them, which narrows the chemical potentials' range or fixes them.", "At a charge of 0 the defect can capture an electron from the conduction-band bottom, which frees 0.71 eV. The atoms then move, by 3.0 amu^½ Å in mass-weighted distance, and give 0.19 eV to phonons. By the forces that set off that motion, the phonons' mean energy is 29 meV. Any error in HSE06's gap passes into these energies. This isn't the light of a transition within Nb's own d or f shells, which wasn't calculated. In our tests of an earlier version of this method in GaN, emission peaks were 0.15 to 0.9 eV too low, or 4 to 26% of its gap. In r²SCAN a larger supercell with four k-points makes the relaxation energy 79% lower. With those four the defect's level is a partly filled band, which can hide a real Jahn–Teller distortion, so that cell's value may itself be too low. Neither cell's value is known to be right. This capture's own is the first cell's, so it and the distance, Huang–Rhys factor, barrier and emission that go with it can't be trusted. The zero-phonon line doesn't depend on it.", "Where Nb has a partly filled d or f shell, its levels are less sure, since r²SCAN misplaces such a shell.", "With the Fermi level at the valence-band top, the formation energy is 8.52 eV at a charge of −3. By these runs that charge is never stable, and in a larger cell the defect may not keep it.", "The level (+1/0) lies inside r²SCAN's own valence band, and would leave the gap if it moved with that edge to HSE06's. The charge 0 is stable by only 0.09 eV, which is within this method's error, so it may not be stable at all.", "The chemical potentials rest on energies at 0 K in r²SCAN, by our DFT code, of the elements, the host and any competing phases, each relaxed within its symmetry and searched for lower magnetic states in small cells. Those phases were picked from lists of known and predicted crystals by earlier calculations and learned potentials' estimates, so one may have been missed. Unmeasured cells that seem to be only the host with a little of the guest weren't counted."], "on HSE06": ["Our DFT code then relaxed the perfect cell and five of the defect's structures in HSE06, on the same lattice. The perfect cell's atoms hardly moved. The valence-band top is the perfect cell's highest level, moved by HSE06's step from its k-point to the true top, and the gap of 1.1 eV is HSE06's by our DFT code.", "At each structure's end our DFT code searched for a lower electronic state, with the net spin free. The atoms were held in that search, so it can miss a state that is lower only once they have moved. For the states that count it found none more than 0.03 eV lower.", "With r²SCAN, VASP also relaxed the states that are stable or nearly so in a larger supercell, of 128 atoms whose images lie 15.7 Å apart, and corrected them likewise. That changed their energies by +0.29 eV at +1, +0.21 eV at 0 and +0.03 eV at −1. In that cell they and the perfect crystal were last relaxed with four k-points in place of one, which by itself changed their energies by up to 0.17 eV. HSE06 wasn't run in that cell, and its energies at those charges are given the same changes. A still larger cell might move a level by up to as much again, either way. Any other charge takes the change of the nearest one that was repeated.", "As the Fermi level rises through the gap, the defect's charge goes from +1 to 0, then −1. (+1/0) lies 0.14 eV above the valence-band top and 0.95 eV below the conduction-band bottom. (0/−1) lies 0.37 eV above the valence-band top and 0.73 eV below the conduction-band bottom.", "Counting from the valence-band top, the study from r²SCAN's energies, in the same gap, has (+1/0) at 0.21 eV; (0/−1) at 0.38 eV.", "At a charge of +1, it has 4 Si at 2.46 to 2.76 Å, where Ge had 4 Si at 2.40 Å, and lies 0.9 Å off the site. At a charge of 0, with one unpaired electron and 76% of the atoms' spin on one Nb, it has 4 Si at 2.47 to 2.57 Å, where Ge had 4 Si at 2.40 Å, and lies 0.3 Å off the site. At a charge of −1, with two unpaired electrons and 69% of the atoms' spin on one Nb, it has 4 Si at 2.45 to 2.50 Å, where Ge had 4 Si at 2.40 Å.", "The defect's own relaxation in HSE06 gained 0.02 eV at +1, 0.01 eV at 0, 0.00 eV at −1, 0.00 eV at −2 and 0.00 eV at −3.", "At a charge of 0 the defect can capture an electron from the conduction-band bottom, which frees 0.73 eV. The atoms then move, by 2.7 amu^½ Å in mass-weighted distance, and give 0.17 eV to phonons. By the forces that set off that motion, the phonons' mean energy is 28 meV. Any error in HSE06's gap passes into these energies. This isn't the light of a transition within Nb's own d or f shells, which wasn't calculated. This hybrid's light, as it's calculated here, wasn't checked against measurement. In r²SCAN a larger supercell with four k-points makes the relaxation energy 79% lower. With those four the defect's level is a partly filled band, which can hide a real Jahn–Teller distortion, so that cell's value may itself be too low. Neither cell's value is known to be right. This capture's own is the first cell's, so it and the distance, Huang–Rhys factor, barrier and emission that go with it can't be trusted. The zero-phonon line doesn't depend on it.", "Where Nb has a partly filled d or f shell, its levels are less sure, since its starting structures and spins come from semilocal functionals, and a hybrid too can misplace such a shell.", "The charge 0 is stable by only 0.11 eV, which is within this method's error, so it may not be stable at all."], "on DD-RSH-CAM": ["Our DFT code then relaxed the perfect cell and five of the defect's structures in DD-RSH-CAM, on the same lattice. The perfect cell's atoms hardly moved. The valence-band top is the perfect cell's highest level, moved by DD-RSH-CAM's step from its k-point to the true top, and the gap of 1.0 eV is DD-RSH-CAM's by our DFT code. DD-RSH-CAM's share of exact exchange falls from 100% at short range to 8% at long range, which is the inverse of the crystal's electronic permittivity, and is half way between at 0.4 Å.", "At each structure's end our DFT code searched for a lower electronic state, with the net spin free. The atoms were held in that search, so it can miss a state that is lower only once they have moved. For the states that count it found none more than 0.03 eV lower.", "With r²SCAN, VASP also relaxed the states that are stable or nearly so in a larger supercell, of 128 atoms whose images lie 15.7 Å apart, and corrected them likewise. That changed their energies by +0.29 eV at +1, +0.21 eV at 0 and +0.03 eV at −1. In that cell they and the perfect crystal were last relaxed with four k-points in place of one, which by itself changed their energies by up to 0.17 eV. DD-RSH-CAM wasn't run in that cell, and its energies at those charges are given the same changes. A still larger cell might move a level by up to as much again, either way. Any other charge takes the change of the nearest one that was repeated.", "As the Fermi level rises through the gap, the defect's charge goes from +1 to 0, then −1. (+1/0) lies 0.18 eV above the valence-band top and 0.83 eV below the conduction-band bottom. (0/−1) lies 0.33 eV above the valence-band top and 0.68 eV below the conduction-band bottom.", "Counting from the valence-band top, the study from r²SCAN's energies, in HSE06's gap of 1.1 eV, has (+1/0) at 0.21 eV; (0/−1) at 0.38 eV. That puts (+1/0) 0.88 eV and (0/−1) 0.71 eV below HSE06's conduction-band bottom.", "At a charge of +1, it has 4 Si at 2.45 to 2.76 Å, where Ge had 4 Si at 2.40 Å, and lies 0.9 Å off the site. At a charge of 0, with one unpaired electron and 76% of the atoms' spin on one Nb, it has 4 Si at 2.46 to 2.56 Å, where Ge had 4 Si at 2.40 Å, and lies 0.3 Å off the site. At a charge of −1, with two unpaired electrons and 69% of the atoms' spin on one Nb, it has 4 Si at 2.44 to 2.49 Å, where Ge had 4 Si at 2.40 Å.", "The defect's own relaxation in DD-RSH-CAM gained 0.02 eV at +1, 0.02 eV at 0, 0.01 eV at −1, 0.00 eV at −2 and 0.00 eV at −3.", "At a charge of 0 the defect can capture an electron from the conduction-band bottom, which frees 0.68 eV. The atoms then move, by 2.9 amu^½ Å in mass-weighted distance, and give 0.16 eV to phonons. By the forces that set off that motion, the phonons' mean energy is 27 meV. Any error in DD-RSH-CAM's gap passes into these energies. This isn't the light of a transition within Nb's own d or f shells, which wasn't calculated. This hybrid's light, as it's calculated here, wasn't checked against measurement. In r²SCAN a larger supercell with four k-points makes the relaxation energy 79% lower. With those four the defect's level is a partly filled band, which can hide a real Jahn–Teller distortion, so that cell's value may itself be too low. Neither cell's value is known to be right. This capture's own is the first cell's, so it and the distance, Huang–Rhys factor, barrier and emission that go with it can't be trusted. The zero-phonon line doesn't depend on it.", "Where Nb has a partly filled d or f shell, its levels are less sure, since its starting structures and spins come from semilocal functionals, and a hybrid too can misplace such a shell.", "The charge 0 is stable by only 0.08 eV, which is within this method's error, so it may not be stable at all."]}, "run_times": ["HSE06 single point, with a search for lower states, in our DFT code (54 atoms): 113 s on 8 vCPUs (AMD EPYC).", "HSE06 relaxation, with a search for lower states, in our DFT code (54 atoms): 66 s on 8 vCPUs (AMD EPYC).", "HSE06 band edges of the host in our DFT code (2 atoms): 5 s on 16 vCPUs (AMD EPYC).", "HSE06 relaxation, with a search for lower states, in our DFT code, 5 runs (54 atoms): 21 to 27 s each on one H200.", "DD-RSH-CAM single point, with a search for lower states, in our DFT code (54 atoms): 104 s on 8 vCPUs (AMD EPYC).", "DD-RSH-CAM relaxation, with a search for lower states, in our DFT code (54 atoms): 64 s on 8 vCPUs (AMD EPYC).", "DD-RSH-CAM band edges of the host in our DFT code (2 atoms): 7 s on 16 vCPUs (AMD EPYC).", "DD-RSH-CAM relaxation, with a search for lower states, in our DFT code, 5 runs (54 atoms): 22 to 36 s each on one H200.", "HSE06 single point, with a search for lower states, in our DFT code (54 atoms): 18 s on one H200.", "DD-RSH-CAM single point, with a search for lower states, in our DFT code (54 atoms): 23 s on one H200.", "HSE06 single point of a reference in our DFT code, 2 runs (1 to 2 atoms): 16 to 20 s each on 8 vCPUs (AMD EPYC).", "r²SCAN single point, with a search for lower states, in our DFT code, 4 runs (54 atoms): 35 to 103 s each on 8 vCPUs (AMD EPYC).", "r²SCAN single point of a reference in our DFT code, 2 runs (1 to 2 atoms): 4 s each on 8 vCPUs (AMD EPYC).", "G₀W₀ of the host in our DFT code (2 atoms): 7 s on 16 vCPUs (AMD EPYC).", "G₀W₀ of a doped supercell in our DFT code (54 atoms): 50 s on 16 vCPUs (Intel Xeon)."]}